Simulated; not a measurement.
{"formula": "Sc2Te3", "space_group": "R-3m", "property": "relaxed structure and formation energy", "method": {"name": "r²SCAN+rVV10", "program": "dft", "known_error": "On layered crystals in our tests, it missed measured formation enthalpies by 0.08 eV per atom and volumes by 1.9% on average. Its competing phases and elements may have used any of our builds. Put on one zero, their energies agreed within 0.13 meV per atom in nine of ten, but about one magnetic run in fifty ended in another state."}, "notes": ["A learned potential took the relaxation's first steps, and DFT finished it. No distortion of lower symmetry was looked for, except any that an order of spins or orbitals brings, so the crystal may be unstable against one.", "The values with spin–orbit coupling rest on a further run, with no atom moved. All the others leave it out.", "The hull is built from a list of measured and predicted phases of these elements, in the same method. Most of those were relaxed by a learned potential and then loosely by DFT, which in a few left the potential's cell as it was.", "In our tests the cohesive energies of 22 transition metals missed by 0.4 eV per atom on average, and a compound carries its elements' errors in proportion.", "A label such as Te1 counts that element's sites, in the structure's order.", "The formation energy is relative to hcp Sc (ferromagnetic in r²SCAN+rVV10, unlike the real metal; the moments lower that metal by about 40 meV per Sc atom) and trigonal Te.", "Without spin–orbit coupling, a narrow gap in r²SCAN+rVV10 of a compound of Sb, Te, Hg or Tl can be too wide as well as too narrow.", "With spin–orbit coupling a gap in r²SCAN+rVV10 is usually too narrow, so it needn't be nearer the real one than the gap without."], "structure": {"cell": {"a": 4.123, "c": 30.527}, "sites": [["Sc", "6c", 0, 0, 0.3956], ["Te", "3a", 0, 0, 0], ["Te", "6c", 0, 0, 0.2209]], "relaxed_in": "r²SCAN+rVV10", "before_relaxation": {"source": "a calculated one from the Alexandria database", "space_group": "R-3m", "cell": {"a": 4.146, "c": 31.436}, "sites": [["Sc", "6c", 0, 0, 0.3941], ["Te", "3a", 0, 0, 0], ["Te", "6c", 0, 0, 0.2235]]}}, "values": {"formation_energy_eV_per_atom": -1.384, "energy_above_hull_meV_per_atom": 58, "cohesive_energy_eV_per_atom": 4.57, "band_gap_eV": 0.72, "gap_is_direct": false, "least_direct_gap_eV": 1.37, "density_g_per_cm3": 5.24, "volume_Å3_per_atom": 29.96, "magnetic_order": "none", "formation_energy_with_spin_orbit_eV_per_atom": -1.375, "band_gap_with_spin_orbit_eV": 0.43, "least_direct_gap_with_spin_orbit_eV": 1.07, "dimensions_of_bonding": 2, "is_polar": false, "nearest_neighbours_Å": {"Sc–Te": 2.83}, "neighbours": {"Sc": "6 Te (3 at 2.83 and 3 at 3.05 Å) [ScTe₆ octahedron, angles 85 to 93°]", "Te1": "6 Sc at 3.05 Å", "Te2": "3 Sc at 2.83 Å"}, "lowest_mixture_of_other_formulas": [{"formula": "Sc5Te8", "space_group": "C2/m", "share_of_atoms": 0.65, "formation_energy_eV_per_atom": -1.357, "structure_is_from": "Alexandria"}, {"formula": "Sc3Te4", "space_group": "Pbam", "share_of_atoms": 0.35, "formation_energy_eV_per_atom": -1.455, "structure_is_by_analogy": true}], "energy_above_that_mixture_meV_per_atom": 7}, "measured": ["Measured on Sc2Te3 (phase not stated): cohesive energy 4.38 eV per atom (heats of formation).", "Measured on Sc2Te3 (phase not stated): density 5.29 g/cm³.", "Measured on Sc2Te3 (Sc2Te3 type, rhombohedral, R-3m): density 5.26 g/cm³ (298 K).", "Measured on Sc2Te3 (Fddd): volume 29.41 Å³/atom (298 K, diffraction)."], "notes_on_the_results": {"notes": ["Through its 6 Te, Sc shares edges with 9 Sc, and corners with 3 Sc (Sc–Te–Sc 180°).", "The strongest bonds, judged by their lengths, form layers, and the shortest contact between those is Te–Te at 4.08 Å.", "The crystal lies 58 meV per atom above another structure of this formula, a measured one (COD 9008008) in space group Fddd. That structure has a formation energy of −1.442 eV per atom and 29.8 Å³ per atom, and is listed with 20 atoms in its primitive cell. On its own mesh of k-points, that structure's gap is 0.2 eV in r²SCAN+rVV10 (a full calculation, which looks between those k-points, may find it up to 1 eV narrower, or closed).", "No moments survive from a start with parallel spins.", "The band gap is indirect, from Γ to the zone-boundary point k = (0.5, 0, 0.5). The least direct gap lies at Γ. Here k is in the reciprocal axes of the conventional cell."]}, "run_times": {"relaxation_and_ground_state": ["The learned potential PET-MAD, first guess at the structure, which DFT may not use (5 atoms): 10 s on 4 vCPUs (AMD EPYC).", "r²SCAN+rVV10 single point, 3 runs (5 atoms): from 7 s (100 k-points) to 12 s (392 k-points) on 4 vCPUs (AMD EPYC), summing to 28 s.", "r²SCAN+rVV10 relaxation (5 atoms, 121 k-points, 6 steps): 14 s on 4 vCPUs (AMD EPYC).", "r²SCAN+rVV10 relaxation (5 atoms, 338 k-points, 3 steps): 7 s on 16 vCPUs (AMD EPYC).", "r²SCAN+rVV10 single point with band energies, 2 runs (5 atoms, 169 k-points): 7 s (bands at 8 k-points) and 12 s (bands at 89 k-points) on 4 vCPUs (AMD EPYC).", "r²SCAN+rVV10+SOC single point with band energies (5 atoms, 100 k-points, bands at 9 k-points): 11 s on 4 vCPUs (AMD EPYC).", "r²SCAN+rVV10+SOC single point with band energies (5 atoms, 100 k-points, with a search for the band edges over many further k-points): 8 s on 16 vCPUs (AMD EPYC).", "Together these used 9.5 vCPU-minutes."]}}